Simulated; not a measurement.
{"formula": "NiCuZn", "space_group": "Imm2", "property": "electric field gradients and quadrupole couplings", "method": {"name": "r²SCAN", "program": "our DFT code", "known_error": "In our tests on 74 crystals, 83 quadrupole couplings of various elements lay typically 10% from the measured ones, and within 25% four times in five, though small ones can be far off."}, "notes": ["The gradients are for atoms at rest. Vzz is the tensor's principal value of largest size. A coupling is the size of eQVzz/h, for the isotope's tabulated quadrupole moment Q (Stone, IAEA, INDC(NDS)-0833, 2021).", "The gradient at Ni is less sure than the known error says. In our repeats of gradients over 0.3 × 10²¹ V/m² that passed our other checks, our DFT code's and VASP's sizes differed by over a quarter at 17 of 48 sites of Ni and 12 of 44 of Ir, against 4% of all others."], "caution": "Some of these results are doubtful; see the notes after them.", "structure": {"cell": {"a": 2.596, "b": 3.502, "c": 7.642}, "sites": [["Ni", "2a", 0, 0, 0], ["Cu", "2a", 0, 0, 0.3349], ["Zn", "2a", 0, 0, 0.6639]], "relaxed_in": "r²SCAN", "starting_structure": "a calculated one from the Alexandria database"}, "values": {"sites": {"Ni": {"Vzz_1e21_V_per_m2": -1.65, "asymmetry": 0.53, "isotope": "61Ni", "quadrupole_coupling_size_MHz": 6.48, "highest_NQR_line_MHz": 3.39}, "Cu": {"Vzz_1e21_V_per_m2": -0.32, "asymmetry": 0.64, "Vzz_axis": "along c (along its bonds to Ni and Zn)", "isotope": "63Cu", "quadrupole_coupling_size_MHz": 1.73, "highest_NQR_line_MHz": 0.919}, "Zn": {"Vzz_1e21_V_per_m2": 2.36, "asymmetry": 0.05, "isotope": "67Zn", "quadrupole_coupling_size_MHz": 6.95, "highest_NQR_line_MHz": 2.08}}}, "ground_state": {"method": "r²SCAN", "program": "our DFT code", "energy_above_hull_meV_per_atom": 56, "magnetic_order": "none"}, "notes_on_the_results": {"notes": ["By Löwdin's projections, Cu's d orbitals hold 9.80 electrons, and dxy + dx²−y² − (dxz + dyz)/2 − dz² is 0.00, with z along the axis of Vzz. These counts move charge from anions to cations, so they compare only between sites with like neighbours, and to about 0.03 electron. A positive imbalance makes Vzz more positive, but uneven p orbitals, which aren't counted, often outweigh it.", "At Ni and Zn, a coarser mesh of k-points may change the gradient by up to a quarter, or by 0.04 × 10²¹ V/m² where it is small."]}, "run_times": {"this_property": ["Our DFT code, r²SCAN single point with electric field gradients (3 atoms, 30,375 k-points): 46 s on 16 vCPUs (AMD EPYC).", "Our DFT code, r²SCAN single point with electric field gradients (3 atoms, 11,979 k-points): 73 s on 4 vCPUs (AMD EPYC).", "Our DFT code, r²SCAN single point (3 atoms, 6,000 k-points): 51 s on 4 vCPUs (AMD EPYC).", "Together these used 21 vCPU-minutes."]}}